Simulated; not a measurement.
{"fragment": "Ru(OH)", "formula": "RuHO", "face": "Ru(10-15)", "about": "Part of a network of reactions for the thermal atomic layer deposition of Ru on itself. The slab was cut from the crystal at rev-vdW-DF2's lattice (a = 2.711, c = 4.276 Å), and is 7.2 Å thick, with its lowest 50% of atoms held. It has narrow (0001) terraces, between steps of both close-packed sorts. In rev-vdW-DF2's tests of this slab with Cl, CO and an adatom, a finer k-mesh than the energies' moved an energy of adsorption by up to 0.01 eV (0.6%), a wider cell (where the site was the same) by 0.01 eV (0.6%), and more held layers by 0.13 eV (7.0%), where the percentages are of those energies' mean size.", "method": "Plane-wave PAW DFT. rev-vdW-DF2 made the structures and vibrations, from starts that learned potentials proposed, and r²SCAN+rVV10, optB88-vdW and RPBE are single points on those structures. optB88-vdW is close kin to rev-vdW-DF2, so their agreement shows little, and RPBE has no dispersion, so it binds large fragments too weakly. A star marks what is adsorbed. Each fragment is alone in its cell on a clean face, where a film that grows is crowded and rough. Energies are electronic, with no zero-point energy unless they say so. The slab is Ru80, with its lowest 40 atoms held, in a cell of 1.35 nm² by 22.5 Å, with a dipole correction. Its k-mesh is 2×2 shifted for structures and 3×3 for energies, which are extrapolated from a Gaussian smearing of 0.2 eV. Each energy had a search for lower electronic states. rev-vdW-DF2's also tested for a magnet, and the other methods have spin only where it found one. Free molecules and solids were relaxed in rev-vdW-DF2 too, in cells and meshes of their own, and each method has one cutoff for them and the slab. Atoms count as bonded within 1.22 times the sum of their covalent radii plus 0.1 Å, and hollows of different stacking aren't told apart. Wavenumbers are with the slab held still, so by the reduced mass the stretch of a bond to one of its atoms is too low, by up to about half where that atom is much the lighter.", "search": "The learned potential PET-MAD relaxed 40 starts, which were made by docking it at random sites. It then tried 16 changes to the lowest. Another learned potential relaxed 96 more starts. DFT relaxed 5 of the proposed structures.", "known_errors": ["Against 9 binding energies of H, O and small molecules on Ru, Rh and Ir, derived from measurements, the mean absolute error was 0.33 eV (29% of the mean size) in rev-vdW-DF2, 0.49 (43%) in r²SCAN+rVV10, 0.33 (29%) in optB88-vdW and 0.29 (25%) in RPBE. In rev-vdW-DF2, all of them were too strong. RPBE's error is mostly that of NH₃ and two alkanes, which it binds too weakly or not at all. In rev-vdW-DF2, 7 differences between them of over 0.2 eV (0.61 on average) were 25% off, and 100% had the right sign. So rev-vdW-DF2 missed our pass mark (0.2 eV and 25%, with differences under 50% off and 85% right in sign). Trends between faces are barely tested. No measured case had a halogen, a precursor or a large ligand, or was on Mo or a compound.", "In all 26 whole reactions that were checked against tabulated enthalpies (of metal halides, carbonyls and RuO₄), all four methods put the way from the gaseous precursor to the film too far uphill, by a mean 1.6 to 1.9 eV a molecule (47% to 57% of the mean size). Their spread doesn't show this error, and how it's shared among the steps is unknown.", "A random 75 early fragments were searched again, about three times as hard and from another seed. In rev-vdW-DF2 that found a state over 0.1 eV lower (3% of a mean formation energy) in 6 of them, by at most 0.8 eV. The larger ones among them had had about 50 to 65 starts on PET-MAD, where later ones have 112."], "first_starts_that_became_something_else_on_PET-MAD": {"Ru* + OH*": 3}, "formation_energy_eV": {"reaction": "Ru(solid) + H2O(g) → Ru(OH)* + 0.5 H2(g)", "rev-vdW-DF2": -0.52, "r²SCAN+rVV10": -0.69, "optB88-vdW": -0.58, "RPBE": -0.1, "range": "0.59 eV, 125% of their mean size (0.17 eV without RPBE)", "signs": "agree"}, "in_rev-vdW-DF2": {"bonded": "Ru to 5 Ru; O to 2 Ru", "bonds_to_the_slab_Å": {"Ru1–Ru(s)": [2.48, 2.48, 2.56, 2.61, 2.61], "O2–Ru(s)": [2.19, 2.2]}, "own_bonds_Å": {"Ru1–O2": 2.14, "O2–H3": 0.97}, "bader_charge_e": -0.39, "bader_charges_e": {"Ru1": 0.15, "O2": -1.11, "H3": 0.58}, "work_function_eV": {"clean": 4.87, "with_it": 4.49}, "d_band_centre_of_the_bonded_atoms_when_clean_eV": -1.45, "largest_move_of_a_slab_atom_Å": 0.1, "wavenumbers_cm-1": "140 146 195 198 228 442 445 504 3638", "poses_and_their_eV_above_it_on_the_structures_mesh": [["Ru to 5 Ru; O to 2 Ru", 0.0], ["Ru to 5 Ru; O to 1 Ru", 0.05], ["Ru to 5 Ru", 0.16], ["Ru to 5 Ru; O to 1 Ru", 0.25]], "structure_Å": "Ru1 0.00 0.00 0.51; O2 1.84 0.20 1.60; H3 2.14 0.24 2.53; Ru(s) -0.18 1.42 -1.51; Ru(s) 0.13 -1.43 -1.51; Ru(s) -2.26 -0.25 -0.66; Ru(s) 2.00 1.55 -0.12; Ru(s) 2.29 -1.09 -0.12"}, "run_times": ["a search for a fragment's poses with the learned potential PET-MAD (83 atoms): 165 s on 16 vCPUs (Intel Xeon).", "relaxations with a learned potential, and not DFT (83 atoms): 11 s on one shared H100.", "rev-vdW-DF2 relaxation of a slab, 6 runs (80 to 83 atoms): 45 to 271 s each on 16 vCPUs (AMD EPYC, Intel Xeon).", "rev-vdW-DF2 single point on a slab, with a search for lower electronic states, 4 runs (80 to 83 atoms): 29 to 1,313 s each on 16 vCPUs (AMD EPYC, Intel Xeon).", "r²SCAN+rVV10 single point on a slab, with a search for lower electronic states, 2 runs (80 to 83 atoms): 156 to 204 s each on 16 vCPUs (AMD EPYC).", "optB88-vdW single point on a slab, with a search for lower electronic states, 2 runs (80 to 83 atoms): 54 to 67 s each on 16 vCPUs (AMD EPYC).", "RPBE single point on a slab, with a search for lower electronic states, 2 runs (80 to 83 atoms): 37 to 49 s each on 16 vCPUs (AMD EPYC).", "rev-vdW-DF2 force constants of an adsorbate by finite differences in the DFT code (83 atoms): 1,386 s on 16 vCPUs (Intel Xeon)."]}